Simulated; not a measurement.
{"formula": "Ba2MgZnAs4", "space_group": "I-4m2", "property": "Seebeck coefficient against doping and temperature", "of": {"carriers": "holes"}, "method": {"name": "Boltzmann equation at a constant relaxation time, on r²SCAN's bands with spin–orbit coupling and without rVV10", "program": "The DFT code and BoltzTraP2 26.3.1", "known_error": "In our tests on six undoped semimetals at 300 K, it had the wrong sign in four, and missed the measured coefficients by 9 to 177 μV/K. In later tests with the DFT code on ScAs and WSi₂, whose bands overlap by over 1 eV, it had the right signs, and missed their small coefficients by up to 7 μV/K. Our only test on a doped crystal whose bands overlap by over 0.1 eV in r²SCAN was Cu₃SbSe₄, which is really a semiconductor, and there it missed measured coefficients by up to 340 μV/K."}, "notes": ["BoltzTraP2 interpolated the bands from 653 k-points that symmetry leaves distinct, and misses further points near the edges by about 13 meV.", "Each mass is that of one parabolic band with as many holes and the same conductivity or Seebeck coefficient. Those are of the holes alone, and count the undoped crystal's own among them.", "While one sign of carrier conducts, the coefficient depends on how the relaxation time changes with energy, and not on its length. The second set of values has scattering in proportion to the density of states, which in doped crystals missed measurements by more, nearly always falling short, and sometimes had the wrong sign. Among undoped semimetals it had the measured sign in CoSi, NbP, NbAs, TaAs and ScAs, but on r²SCAN's bands not in Fe₂VAl.", "Doping only moves the Fermi level in the static crystal's bands, which is crude at 10²¹ per cm³. Phonon drag and polarons are left out, and whether the crystal can be so doped or so heated isn't calculated."], "caution": "Some of these results are doubtful; see the notes after them.", "values": {"seebeck_coefficient_microvolt_per_K": null}, "structure": {"cell": {"a": 4.15, "c": 23.654}, "sites": [["Ba", "4e", 0, 0, 0.1108], ["Mg", "2c", 0, 0.5, 0.25], ["Zn", "2d", 0, 0.5, 0.75], ["As", "4e", 0, 0, 0.3161], ["As", "4f", 0, 0.5, 0.5002]], "relaxed_in": "r²SCAN+rVV10", "starting_structure": "a calculated one from the Open Quantum Materials Database"}, "ground_state": {"method": "r²SCAN+rVV10", "program": "dft", "energy_above_hull_meV_per_atom": 63, "magnetic_order": "none"}, "notes_on_the_results": {"notes": ["The interpolation misses further points near the edges by about 13 meV, which is more than our check allows. So the figures are only a guide, and aren't counted as this crystal's values.", "The undoped crystal's own electrons and holes change the coefficient by 10 μV/K or more up to 10²¹ per cm³ at 300 K, up to 10²¹ at 600 K and up to 10²¹ at 900 K, and the second set's often at heavier doping and lower temperature too. Those values, of which some even have their sign reversed, hang on the overlap, and on giving electrons and holes the same relaxation time. r²SCAN can close a real gap.", "The bands have an overlap of 0.17 eV, against an overlap of 0.14 eV without spin–orbit coupling. A narrow gap or an overlap can change much with the method, and these results with it.", "Within 0.3 eV of their top, the valence bands have maxima at a point near k = (0.21, 0.21, 0.92) (4 valleys), at a point near k = (0.04, 0.04, 0.92) (one valley, 0.10 eV lower), at a point near k = (0.32, 0.11, 1) (8 valleys, in one spin–orbit branch, 0.14 eV lower) and at a point near k = (0.42, 0.05, 0.47) (8 valleys, 0.25 eV lower). Here k is in the reciprocal axes of the conventional cell. Valleys with a barrier of under 15 meV between them count as one. Where the coupling parts the spins, a valley that is named for a point may lie beside it.", "If the real crystal has a gap, even HSE06 may leave it too narrow or closed, since the structure was relaxed without one, which can move the bonds that set it.", "The undoped values hang on the overlap, and the coefficient above all on the assumption that electrons and holes have the same relaxation time.", "The values without an axis are for grains of all orientations side by side. It can conduct under 5% as well along c as it does at best, so the coefficient there is of little use, and a few carriers of the other sign can set it.", "The highest power factor is sought among the dopings of 10¹⁷ to 10²¹ per cm³ that give the coefficient the carriers' own sign, and leave the Fermi level within 0.5 eV of the overlap. At 300, 600 and 900 K it is still rising at one of those limits. At 300, 600 and 900 K its coefficient is under 100 μV/K in size, so the carriers' own conduction of heat would leave a poor thermoelectric.", "The remaining notes are on the crystal's structure and ground state.", "The ground state's bands, in r²SCAN+rVV10, touch or overlap only slightly, and that functional can close a real gap."]}, "run_times": {"this_property": ["r²SCAN single point, 2 runs (8 atoms): 7 s (49 k-points) and 36 s (576 k-points) on 4 vCPUs (Intel Xeon).", "r²SCAN single point with band energies, 3 runs (8 atoms, 256 k-points): from 38 s (bands at 59 k-points) to 71 s (bands at 106 k-points) on 4 vCPUs (Intel Xeon), summing to 2.7 min.", "r²SCAN single point with band energies (8 atoms, 256 k-points, bands at 347 k-points): 46 s on 16 vCPUs (Intel Xeon).", "r²SCAN+SOC single point with band energies, 4 runs (8 atoms, 256 k-points): from 33 s (bands at 131 k-points) to 2.2 min (bands at 256 k-points) on 16 vCPUs, summing to 4.1 min.", "BoltzTraP2, band interpolation and Boltzmann transport (8 atoms, 14 bands, 653 irreducible k-points): 30 s on 4 vCPUs (AMD EPYC).", "BoltzTraP2, band interpolation and search for valleys (8 atoms, 14 bands, 653 irreducible k-points): 28 s on 4 vCPUs (AMD EPYC).", "Together these used 95 vCPU-minutes."]}}